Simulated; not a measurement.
{"formula": "Cu2AuZn", "space_group": "Pmm2", "property": "relaxed structure and formation energy", "method": {"name": "r²SCAN", "program": "dft", "known_error": "On alloys and other crystals with few anions or none in our tests, it missed measured formation enthalpies by 0.05 eV per atom and volumes by 1.5% on average. Its competing phases and elements may have used any of our builds. Put on one zero, their energies agreed within 0.13 meV per atom in nine of ten, but about one magnetic run in fifty ended in another state."}, "notes": ["A learned potential took the relaxation's first steps, and DFT finished it. No distortion of lower symmetry was looked for, except any that an order of spins or orbitals brings, so the crystal may be unstable against one.", "The values with spin–orbit coupling rest on a further run, with no atom moved. All the others leave it out.", "The hull is built from a list of measured and predicted phases of these elements, in the same method. Most of those were relaxed by a learned potential and then loosely by DFT, which in a few left the potential's cell as it was.", "In our tests the cohesive energies of 22 transition metals missed by 0.4 eV per atom on average, and a compound carries its elements' errors in proportion.", "The states at the Fermi level are averaged over about 0.1 eV.", "A label such as Cu1 counts that element's sites, in the structure's order.", "The formation energy is relative to fcc Cu, fcc Au and hcp Zn."], "values": {"formation_energy_eV_per_atom": -0.094, "energy_above_hull_meV_per_atom": 29, "cohesive_energy_eV_per_atom": 3.27, "band_gap_eV": 0.0, "states_at_fermi_level_per_eV_per_atom": 0.28, "unenhanced_sommerfeld_coefficient_mJ_per_K2_per_mol_of_atoms": 0.65, "density_g_per_cm3": 11.93, "volume_Å3_per_atom": 13.55, "magnetic_order": "none", "formation_energy_with_spin_orbit_eV_per_atom": -0.103, "band_gap_with_spin_orbit_eV": 0.0, "states_at_fermi_level_with_spin_orbit_per_eV_per_atom": 0.27, "dimensions_of_bonding": 3, "is_polar": true, "nearest_neighbours_Å": {"Cu–Zn": 2.51, "Cu–Cu": 2.54, "Cu–Au": 2.7}, "neighbours": {"Cu1": "6 Cu (4 at 2.54 and 2 at 2.79 Å), 4 Zn at 2.58 Å and 2 Au at 2.73 and 2.83 Å [cuboctahedron]", "Cu2": "2 Zn at 2.51 and 3.05 Å, 6 Cu (4 at 2.54 and 2 at 2.79 Å) and 4 Au at 2.70 Å", "Au": "6 Cu (4 at 2.70, 1 at 2.73 and 1 at 2.83 Å), 4 Zn at 2.71 Å and 2 Au at 2.79 Å [cuboctahedron]", "Zn": "6 Cu (1 at 2.51, 4 at 2.58 and 1 at 3.05 Å), 4 Au at 2.71 Å and 2 Zn at 2.79 Å"}, "lowest_mixture_of_other_formulas": [{"formula": "Cu3Au", "space_group": "Pm-3m", "share_of_atoms": 0.333, "formation_energy_eV_per_atom": -0.041, "structure_is_from": "the Materials Project"}, {"formula": "AuZn", "space_group": "P2_13", "share_of_atoms": 0.333, "formation_energy_eV_per_atom": -0.232, "structure_is_by_analogy": true}, {"formula": "Cu3Zn", "space_group": "I4/mmm", "share_of_atoms": 0.333, "formation_energy_eV_per_atom": -0.076, "structure_is_by_analogy": true}], "energy_above_that_mixture_meV_per_atom": 22}, "structure": {"cell": {"a": 2.792, "b": 3.492, "c": 5.56}, "sites": [["Cu", "1a", 0, 0, 0], ["Cu", "1d", 0.5, 0.5, 0.2185], ["Au", "1a", 0, 0, 0.491], ["Zn", "1d", 0.5, 0.5, 0.7675]], "relaxed_in": "r²SCAN", "before_relaxation": {"source": "a calculated one from the Alexandria database", "space_group": "Pmm2", "cell": {"a": 2.872, "b": 3.494, "c": 5.642}, "sites": [["Cu", "1a", 0, 0, 0], ["Cu", "1d", 0.5, 0.5, 0.2185], ["Au", "1a", 0, 0, 0.4909], ["Zn", "1d", 0.5, 0.5, 0.768]]}}, "notes_on_the_results": {"notes": ["The crystal lies 29 meV per atom above another structure of this formula, one from Alexandria in space group P4/mmm. That structure has a formation energy of −0.124 eV per atom and 13.5 Å³ per atom, and is listed with 4 atoms in its primitive cell. On its own mesh of k-points, that structure's gap is zero in r²SCAN.", "The AuZn in the mixture lies 10 meV per atom below a measured form, which is in space group Pm-3m (COD 1510322).", "No lower state came from starting with parallel spins."]}, "run_times": {"relaxation_and_ground_state": ["The learned potential PET-MAD, first guess at the structure, which DFT may not use (4 atoms): 12 s on 4 vCPUs (AMD EPYC).", "r²SCAN single point, 4 runs (4 atoms): from 8 s (600 k-points, light settings) to 16 s (600 k-points, spin-polarised, light settings) on 4 vCPUs (Intel Xeon), summing to 48 s.", "r²SCAN relaxation (4 atoms, 700 k-points, 6 steps): 54 s on 4 vCPUs (Intel Xeon).", "r²SCAN relaxation (4 atoms, 3,888 k-points, 8 steps): 39 s on 16 vCPUs (Intel Xeon).", "r²SCAN single point with band energies (4 atoms, 800 k-points, bands at 630 k-points): 27 s on 4 vCPUs (Intel Xeon).", "r²SCAN single point with density of states (4 atoms, 2,592 k-points): 36 s on 4 vCPUs (Intel Xeon).", "r²SCAN+SOC single point with density of states (4 atoms, 2,592 k-points): 37 s on 16 vCPUs (Intel Xeon).", "Together these used 32 vCPU-minutes."]}}